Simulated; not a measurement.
{"formula": "Li3BO3", "space_group": "P2_1/c", "property": "relaxed structure and ground state", "method": {"name": "PBEsol", "program": "dft", "in_general": "The crystal is relaxed with density functional theory in a plane-wave PAW code, using PBEsol, a GGA functional, with spin. DFT starts from a learned potential's guess (PET-MAD or PET-OMat) where that lies near the starting structure, and from the starting structure too where the guess goes far. A few collinear magnetic orders are tried wherever a moment survives, and the relaxation keeps the starting symmetry unless such an order lowers it. All this is at 0 K, for perfectly ordered crystals, without zero-point energy, spin–orbit coupling, a Hubbard U or long-range dispersion forces."}, "structure": {"cell": {"a": 3.243, "b": 9.157, "c": 8.281, "beta": 100.97}, "sites": [["Li", "4e", 0.0065, 0.2329, 0.4815], ["Li", "4e", 0.2237, 0.0229, 0.8873], ["Li", "4e", 0.4086, 0.5734, 0.8675], ["B", "4e", 0.3016, 0.1859, 0.2454], ["O", "4e", 0.1345, 0.1736, 0.7211], ["O", "4e", 0.2727, 0.0933, 0.111], ["O", "4e", 0.4721, 0.1371, 0.4014]], "relaxed_in": "PBEsol", "starting_structure": "a measured one from the Crystallography Open Database", "before_relaxation": {"space_group": "P2_1/c", "cell": {"a": 3.265, "b": 9.18, "c": 8.316, "beta": 101.05}, "sites": [["Li", "4e", 0.0066, 0.233, 0.4825], ["Li", "4e", 0.229, 0.0229, 0.887], ["Li", "4e", 0.4068, 0.5712, 0.8669], ["B", "4e", 0.302, 0.1859, 0.246], ["O", "4e", 0.1388, 0.1751, 0.7218], ["O", "4e", 0.2755, 0.0936, 0.1138], ["O", "4e", 0.4744, 0.1388, 0.4004]]}}, "values": {"volume_Å3_per_atom": 8.62, "density_g_per_cm3": 2.19, "formation_energy_eV_per_atom": -2.294, "band_gap_eV": 5.32, "least_direct_gap_eV": 5.32, "magnetic_order": "none"}, "measured": ["Measured at an unlisted temperature: a = 3.265 Å, b = 9.180 Å, c = 8.316 Å and β = 101.05° (Stewner, Acta Crystallographica B 27, 904, 1971; COD 2106065). The relaxed volume is 1.3% smaller. In the measured cell, the relaxed fractional coordinates put every atom within 0.03 Å of its measured place."], "notes_on_the_results": {"notes": ["Relaxed Li₃BO₃: space group P2_1/c, 28 atoms in the primitive cell, 8.62 Å³ per atom, 2.19 g/cm³", "Neighbours: Li1 has 5 O (4 at 1.94 to 2.02 and 1 at 2.43 Å). Li2 has 4 O (2 at 1.93, 1 at 1.94 and 1 at 1.95 Å) [LiO₄ tetrahedron, angles 95 to 115°]. Li3 has 4 O (1 at 1.95, 1 at 1.97 and 2 at 2.00 Å) [LiO₄, with angles of 99 to 125°; 1 more O at 2.58 Å]. B has 3 O (1 at 1.38, 1 at 1.39 and 1 at 1.40 Å). O1 has 1 B at 1.40 Å and 5 Li (4 at 1.93 to 2.02 and 1 at 2.43 Å). O2 and O3 have 1 B at 1.38 to 1.39 Å and 4 Li at 1.93 to 2.02 Å. The shortest Li–B distance is 2.33 Å and Li–Li 2.37 Å.", "Formation energy: −2.294 eV per atom, from bcc Li (space group Im-3m), α-rhombohedral B (space group R-3m) and O₂ molecules.", "Magnetism: no moments survive from a start with parallel spins.", "Band gap (PBEsol): 5.32 eV, direct, at Γ. The valence bands are as high at a point near k = (0.07, 0, 0.02), to within 0.01 eV. Here k is in the reciprocal axes of the conventional cell."]}, "run_times": {"this_calculation": ["The learned potential PET-MAD, first guess at the structure, which DFT may not use (28 atoms): 15 s on 4 vCPUs (Intel Xeon).", "PBEsol single point (28 atoms, 48 k-points, spin-polarised): 23 s on 4 vCPUs (Intel Xeon).", "PBEsol single point (28 atoms, 180 k-points): 8 s on 16 vCPUs (Intel Xeon).", "PBEsol relaxation (28 atoms, 48 k-points, 5 steps): 6 s on 16 vCPUs (AMD EPYC).", "PBEsol single point with band energies (28 atoms, 48 k-points, bands at 106 k-points): 6 s on 16 vCPUs (Intel Xeon).", "PBEsol single point with band energies (28 atoms, 48 k-points, bands at 15 k-points): 5 s on 4 vCPUs (AMD EPYC).", "Together these used 8.2 vCPU-minutes."]}}